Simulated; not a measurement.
{"formula": "TlCuTiTe3", "space_group": "P2_1/m", "property": "effective masses", "method": {"name": "r²SCAN+rVV10 without spin–orbit coupling or phonons, as the bare bands' conductivity masses, averaged over each edge's carriers at 300 K", "program": "The DFT code and BoltzTraP2 26.3.1"}, "notes": ["A carrier's mass is the harmonic mean over directions.", "The distance to the next band is the least at one k-point, among the states within 0.1 eV of the edge.", "Spin–orbit coupling on its heavy atoms can change the masses markedly.", "Coordinates of k are in the reciprocal axes of the conventional cell.", "The remaining notes are on the crystal's structure and ground state.", "The ground state's two gaps alone don't show whether spin–orbit coupling has inverted the bands.", "r²SCAN+rVV10 puts Cu's and Ag's filled d levels too high, so such a compound's gap is typically 0.6 to 1.1 eV too narrow, and can close."], "caution": "Some of these results are doubtful; see the notes after them.", "values": {"electron_mass_mₑ": 0.91, "electron_masses_by_direction_mₑ": {"along b": 0.39, "at 16° from a": 1.9, "at 16° from the normal to the ab plane": 4.7}, "electron_density_of_states_mass_mₑ": 2.3, "effective_density_of_conduction_states_at_300_K_per_cm3": 8.7e+19, "conduction_bottom_at": "near k = (0.2, 0, 0)", "distance_to_the_next_conduction_band_eV": 0.04, "hole_mass_mₑ": 0.53, "hole_masses_by_direction_mₑ": {"along b": 0.23, "at 7° from the normal to the ab plane": 1.1, "at 7° from a": 2.9}, "hole_density_of_states_mass_mₑ": 1.6, "effective_density_of_valence_states_at_300_K_per_cm3": 5.1e+19, "valence_top_at": "zone-boundary point k = (0.5, 0, −0.5)", "distance_to_the_next_valence_band_eV": 0.02}, "structure": {"cell": {"a": 8.504, "b": 3.973, "c": 10.364, "beta": 112.23}, "sites": [["Tl", "2e", 0.2195, 0.25, 0.2115], ["Cu", "2e", 0.4222, 0.25, 0.8994], ["Ti", "2e", 0.79, 0.25, 0.3255], ["Te", "2e", 0.4247, 0.25, 0.6509], ["Te", "2e", 0.7509, 0.25, 0.0563], ["Te", "2e", 0.9548, 0.25, 0.6222]], "relaxed_in": "r²SCAN+rVV10", "starting_structure": "a calculated one from the Materials Project"}, "ground_state": {"method": "r²SCAN+rVV10", "program": "dft", "energy_above_hull_meV_per_atom": 0, "magnetic_order": "none"}, "notes_on_the_results": {"notes": ["HSE06 puts the valence top near k = (0.36, 0.04, −0.44), so the holes' masses may differ from these.", "Spin–orbit coupling may invert these bands, which would make these masses false.", "The gap of these bands, 0.14 eV, is well under HSE06's with spin–orbit coupling, 0.32, so a light band's mass is probably too light.", "A check of the slopes at some points suggests that the interpolation makes the holes about 13% too heavy."], "on_the_method": {"known_error": "These bands' gap is far from HSE06's, which our tests don't cover, and a light band's mass can then be off by a factor of two or more."}}, "run_times": {"this_property": ["r²SCAN+rVV10 single point with band energies, 6 runs (12 atoms, 72 k-points): from 16 s (bands at 52 k-points) to 27 s (bands at 320 k-points) on 16 vCPUs (AMD EPYC), summing to 2.2 min.", "r²SCAN+rVV10 single point with band energies (12 atoms, 72 k-points, bands at 2 k-points): 15 s on 4 vCPUs (AMD EPYC).", "BoltzTraP2, band interpolation and Boltzmann transport (12 atoms, 7 bands, 782 irreducible k-points): 34 s on 4 vCPUs (AMD EPYC).", "Together these used 39 vCPU-minutes."]}}